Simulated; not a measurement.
{"material": "amorphous SiO₂/largely crystalline HfO₂ with an oxide layer of Pm, at 10.9×10¹⁴ cations/cm²", "family": "thinner and thicker dipole layers between amorphous silica and largely crystalline hafnia", "design": {"dopant": "Pm", "codopant": null, "share": 50, "cations": 12}, "added_cations_1e14_per_cm2": {"Pm": 10.88}, "method": "Learned potentials made this structure. NEP89 quenched the two films, and PET-MAD relaxed them, and then, with every mass set to 25 u, melted the middle of the stack at 5000 K, held it at 3200 K for 4.5 ps, cooled it to 1400 K in 9 ps and then to 100 K, and relaxed it. r²SCAN in our DFT code at 500 eV (PAW, Γ point, dipole correction) then relaxed it for up to 12 steps, towards 0.12 eV/Å. Atoms tagged 0 stayed where the potentials put them, and those tagged 2 moved as one body. The undoped stacks' and crystalline oxides' values were calculated beforehand in our DFT code, with the same PAW files. A threshold shift is the vacuum step of a blank, which is the same stack with a layer of HfO₂, less this stack's. The learned potential is poor for open 4f shells, so it melted La in place of Pm, and only the DFT relaxation tells the two apart. There Pm is trivalent, with its 4f electrons held in the core, so their levels are left out of the gap. The blank's layer has as many cations as this one. What HSE06 adds to the blank is taken from a blank with eight. No cell was tested for whether bonds still join the silica to the hafnia.", "check_against_measurements": "At this dose the method failed its check. With La, Al and Y, mean shifts from the blank were 0.37 V off, where predicting no shift gives 0.29, though the three came out in the measured order. From the stack with no layer, which wasn't the check's zero, they were 0.20 V off. The measured values were interpolated or scaled from other doses, and the other elements and quantities are unchecked at this one. No measured shift was compared for Pm.", "limits": "There is no silicon channel, gate metal or fixed charge, and the layer was put at the interface by hand. The potentials have no explicit long-range electrostatics. PET-MAD's energies favour large dipoles more than r²SCAN's do, so it probably exaggerates differences between layers. The slab's free faces can set its gap. The melt's height is fixed by an assumed volume for each oxide, which the added thickness mostly repeats.", "note": "This is one small glass. Its step scatters from glass to glass by 0.6 to 1.2 V, depending on the layer, so only the mean of many is a prediction. A state's shares are as our DFT code divides it among the atoms, and another division would give other shares.", "caution": "Some of these results are doubtful; see the notes after them.", "zero_of_the_shifts": "The blank only adds HfO₂ to HfO₂, which should shift nothing, yet its vacuum step lies 0.41 ± 0.05 V from that of the stack with no layer, for an unknown cause. So the zero of these shifts is unsure by about that much, and those from the blank were mostly more negative than the measured ones.", "threshold_shift_of_all_cells_V": {"mean": -0.833, "standard_error": 0.078, "cells": 128, "mean_from_the_stack_with_no_layer": -0.423}, "r2SCAN": {"vacuum_step_hafnia_less_silica_eV": -3.393, "slab_gap_eV": 2.66, "highest_filled_state_shares": {"Si": 0.03, "O": 0.95, "Hf": 0.0, "Pm": 0.02}, "lowest_empty_state_shares": {"Si": 0.0, "O": 0.42, "Hf": 0.58, "Pm": 0.0}, "threshold_shift_V": 1.94, "largest_force_left_eV_per_angstrom": 0.435, "dopants": {"Pm": {"effective_coordination_number": 6.25, "oxygen_bond_angstrom": 2.419, "share_of_its_oxygens_on_Si": 0.73, "share_of_its_oxygens_on_Hf": 0.33}}, "Si_O_Si_bridges": 33, "oxygens_on_one_Si": 30, "O_O_bonds": 0}, "structure_from_the_learned_potentials": {"cell_angstrom": [10.5, 10.5, 31.0], "elements": "Si O O O O Si O Si O O O O O O O O Si O O O O Si Si O Si Si Si Si O O O O O O O O O Si O O O Si Si O O O Si O Si Si Si Si O O Si O O O O O O O Si Si O O Si Si O Si O O O O O O O Hf O O O O O O Hf Hf Hf Hf Hf Hf Hf O O Hf Hf Hf Hf Hf Hf Hf Hf Hf Hf O O O O O Hf O O O Hf O O Hf O O O O O O O O O O O O O Hf O O Hf O O O O O Hf O O O O O Pm O O O Pm O O O O Pm Pm O Pm Pm Pm O O O O O O Pm O Pm Pm O O Pm O Pm", "tags": "000001100110010111111111100010001000000110111110011101001001010011111110221112121112121112222121111112212212211121221112221222122211222211122112111111111111111111111111111111", "positions_angstrom": [[9.438, 1.567, 7.464], [3.667, 6.087, 7.623], [10.252, 8.343, 5.843], [7.912, 2.169, 7.617], [0.241, 3.894, 8.745], [0.822, 6.657, 11.652], [7.301, 1.687, 14.445], [0.986, 3.529, 7.372], [6.335, 0.138, 7.378], [2.158, 1.04, 13.204], [7.288, 0.855, 11.425], [3.45, 8.221, 9.147], [4.907, 9.695, 5.486], [0.258, 1.172, 11.363], [9.073, 8.654, 8.343], [2.255, 7.521, 11.646], [8.63, 5.8, 15.507], [5.874, 3.032, 11.687], [9.984, 7.446, 11.306], [5.603, 8.103, 11.935], [3.345, 7.67, 14.059], [6.322, 6.995, 10.943], [10.194, 10.084, 15.285], [3.764, 5.428, 12.774], [10.093, 4.906, 9.812], [6.342, 1.71, 7.733], [2.511, 9.424, 8.556], [1.383, 8.343, 6.047], [8.028, 6.869, 14.479], [2.467, 2.821, 7.494], [5.47, 8.047, 7.427], [5.261, 2.635, 6.917], [4.608, 1.195, 14.443], [9.355, 0.16, 6.683], [1.267, 4.969, 6.697], [10.402, 2.577, 6.608], [9.43, 6.233, 9.083], [3.481, 10.419, 5.898], [10.253, 1.352, 8.858], [1.674, 10.2, 9.701], [5.428, 6.59, 9.631], [2.72, 5.62, 6.377], [6.125, 0.639, 14.825], [9.098, 4.172, 10.816], [5.928, 1.841, 9.294], [6.732, 5.803, 11.948], [4.49, 4.354, 15.762], [7.583, 8.795, 6.098], [6.082, 9.27, 6.563], [5.946, 1.605, 10.891], [2.768, 6.637, 12.958], [9.176, 7.81, 9.76], [2.229, 6.995, 5.613], [9.624, 9.581, 10.416], [9.071, 9.065, 6.754], [2.196, 9.582, 5.328], [10.142, 0.012, 13.639], [1.453, 8.596, 7.653], [3.56, 4.339, 5.71], [7.651, 7.864, 10.432], [3.37, 10.364, 7.538], [1.166, 6.156, 13.242], [4.518, 7.212, 8.436], [3.714, 2.834, 6.397], [0.933, 5.399, 10.672], [7.59, 5.558, 16.776], [3.954, 8.898, 18.078], [0.577, 1.24, 12.945], [5.549, 4.217, 14.521], [0.15, 0.278, 10.024], [6.162, 9.712, 14.026], [3.457, 1.497, 5.467], [0.394, 9.894, 23.645], [3.899, 2.12, 23.854], [2.218, 6.059, 21.918], [0.704, 4.966, 20.281], [7.379, 4.301, 19.264], [7.398, 0.648, 25.234], [6.138, 5.848, 21.219], [7.393, 9.893, 23.647], [3.552, 4.86, 19.877], [8.766, 9.549, 15.775], [2.789, 7.739, 18.211], [5.645, 7.054, 25.665], [7.364, 4.025, 21.233], [3.897, 0.646, 25.233], [10.32, 1.316, 18.094], [7.32, 0.37, 21.607], [2.208, 6.541, 19.724], [2.146, 8.485, 24.13], [9.146, 3.238, 24.15], [9.144, 4.612, 25.619], [2.147, 1.798, 25.669], [0.424, 9.531, 21.11], [5.646, 8.484, 24.13], [0.317, 2.094, 21.627], [1.973, 3.618, 19.107], [3.733, 1.92, 21.361], [7.502, 7.501, 21.081], [4.173, 5.436, 21.71], [4.036, 9.172, 21.355], [7.395, 5.904, 25.244], [3.895, 5.905, 25.244], [5.809, 8.436, 22.055], [9.145, 7.053, 25.665], [5.644, 9.859, 25.597], [7.481, 9.48, 20.269], [2.144, 4.612, 25.619], [5.647, 3.236, 24.151], [4.011, 7.268, 20.539], [0.509, 7.524, 20.278], [0.23, 10.184, 19.233], [0.395, 5.904, 25.243], [3.449, 9.706, 16.784], [3.894, 4.644, 23.665], [0.397, 0.648, 25.233], [5.145, 0.503, 21.594], [7.261, 2.078, 20.801], [2.153, 8.713, 22.0], [0.395, 4.646, 23.663], [5.645, 4.612, 25.618], [7.396, 4.646, 23.664], [1.902, 0.687, 21.406], [0.396, 2.122, 23.854], [9.149, 9.857, 25.598], [2.144, 7.054, 25.663], [0.85, 8.982, 15.425], [3.896, 7.368, 23.848], [0.395, 7.367, 23.846], [9.146, 8.483, 24.13], [9.226, 3.299, 22.086], [0.356, 2.496, 19.713], [2.148, 3.236, 24.15], [9.147, 1.796, 25.672], [7.395, 7.367, 23.847], [7.398, 2.122, 23.855], [9.529, 0.52, 21.65], [5.242, 3.473, 21.92], [0.164, 6.159, 21.863], [5.649, 1.797, 25.672], [2.147, 9.859, 25.598], [1.689, 5.348, 18.012], [8.754, 5.752, 21.243], [3.891, 9.893, 23.645], [7.48, 2.811, 16.667], [5.401, 8.203, 17.847], [6.096, 0.597, 16.478], [3.504, 2.274, 19.476], [9.385, 5.433, 18.61], [9.311, 8.209, 22.018], [4.343, 5.918, 16.156], [7.684, 7.157, 19.135], [3.104, 3.609, 15.292], [3.724, 1.439, 16.86], [3.91, 3.013, 12.928], [2.174, 3.151, 22.031], [5.718, 5.86, 18.384], [1.91, 7.215, 16.075], [7.52, 9.412, 17.75], [9.65, 3.342, 17.398], [8.39, 1.046, 18.023], [10.119, 6.043, 16.184], [5.104, 3.57, 17.073], [3.951, 9.789, 19.442], [4.567, 0.891, 11.401], [8.001, 3.552, 12.62], [0.023, 2.647, 13.492], [5.781, 6.628, 14.0], [3.877, 9.815, 12.827], [8.747, 4.299, 14.831], [1.695, 2.473, 17.484], [8.047, 9.52, 12.432], [0.12, 0.965, 16.07], [0.552, 3.582, 15.541]]}, "structure_after_r2SCAN": {"cell_angstrom": [10.5, 10.5, 31.0], "elements": "Si O O O O Si O Si O O O O O O O O Si O O O O Si Si O Si Si Si Si O O O O O O O O O Si O O O Si Si O O O Si O Si Si Si Si O O Si O O O O O O O Si Si O O Si Si O Si O O O O O O O Hf O O O O O O Hf Hf Hf Hf Hf Hf Hf O O Hf Hf Hf Hf Hf Hf Hf Hf Hf Hf O O O O O Hf O O O Hf O O Hf O O O O O O O O O O O O O Hf O O Hf O O O O O Hf O O O O O Pm O O O Pm O O O O Pm Pm O Pm Pm Pm O O O O O O Pm O Pm Pm O O Pm O Pm", "tags": "000001100110010111111111100010001000000110111110011101001001010011111110221112121112121112222121111112212212211121221112221222122211222211122112111111111111111111111111111111", "positions_angstrom": [[9.438, 1.567, 7.464], [3.667, 6.087, 7.623], [10.252, 8.343, 5.843], [7.912, 2.169, 7.617], [0.241, 3.894, 8.745], [0.617, 6.573, 11.629], [7.3, 2.336, 14.305], [0.986, 3.529, 7.372], [6.335, 0.138, 7.378], [1.995, 1.716, 13.276], [7.118, 0.956, 11.457], [3.45, 8.221, 9.147], [4.907, 9.695, 5.486], [0.435, 1.36, 11.217], [9.073, 8.654, 8.343], [1.984, 7.395, 11.194], [8.605, 6.568, 14.881], [5.768, 3.206, 11.519], [9.825, 7.438, 11.31], [5.744, 8.289, 11.84], [3.335, 8.085, 13.534], [6.343, 7.108, 10.859], [10.355, 10.499, 14.993], [3.85, 5.771, 12.413], [9.879, 4.791, 9.754], [6.342, 1.71, 7.733], [2.511, 9.424, 8.556], [1.383, 8.343, 6.047], [7.962, 7.732, 13.97], [2.467, 2.821, 7.494], [5.47, 8.047, 7.427], [5.261, 2.635, 6.917], [4.598, 1.952, 14.322], [9.355, 0.16, 6.683], [1.267, 4.969, 6.697], [10.402, 2.577, 6.608], [9.43, 6.233, 9.083], [3.481, 10.419, 5.898], [10.253, 1.352, 8.858], [1.675, 10.198, 9.687], [5.415, 6.59, 9.632], [2.72, 5.62, 6.377], [6.098, 1.313, 14.645], [8.672, 4.001, 10.398], [5.816, 1.774, 9.276], [6.757, 5.947, 11.898], [4.419, 4.905, 15.374], [7.583, 8.795, 6.098], [6.082, 9.27, 6.563], [5.788, 1.678, 10.893], [2.808, 6.937, 12.522], [9.158, 7.791, 9.724], [2.229, 6.995, 5.613], [9.633, 9.668, 10.475], [9.071, 9.065, 6.754], [2.196, 9.582, 5.328], [10.0, 0.398, 13.413], [1.453, 8.596, 7.653], [3.56, 4.339, 5.71], [7.625, 7.958, 10.295], [3.37, 10.364, 7.538], [1.276, 6.364, 13.231], [4.518, 7.212, 8.436], [3.714, 2.834, 6.397], [0.504, 5.116, 10.98], [7.505, 6.244, 16.115], [3.973, 9.597, 17.217], [0.432, 1.65, 12.776], [5.555, 4.694, 14.231], [0.186, 0.315, 10.017], [6.086, 10.325, 14.012], [3.457, 1.497, 5.467], [0.391, 10.763, 22.939], [3.895, 2.989, 23.147], [2.222, 6.901, 21.184], [0.649, 5.796, 19.564], [7.426, 5.064, 18.563], [7.394, 1.516, 24.528], [6.11, 6.673, 20.41], [7.39, 10.762, 22.94], [3.526, 5.694, 19.15], [9.097, 9.878, 15.75], [2.748, 8.511, 17.393], [5.642, 7.923, 24.958], [7.368, 4.849, 20.52], [3.893, 1.515, 24.526], [10.289, 2.073, 17.492], [7.327, 1.18, 20.898], [2.184, 7.388, 18.967], [2.142, 9.354, 23.423], [9.142, 4.107, 23.443], [9.14, 5.481, 24.912], [2.143, 2.666, 24.963], [0.414, 10.304, 20.486], [5.642, 9.353, 23.423], [0.306, 2.872, 20.955], [1.926, 4.421, 18.439], [3.7, 2.738, 20.742], [7.497, 8.302, 20.349], [4.149, 6.265, 20.963], [4.044, 10.001, 20.527], [7.391, 6.773, 24.538], [3.891, 6.774, 24.537], [5.779, 9.26, 21.336], [9.141, 7.922, 24.958], [5.64, 10.728, 24.89], [7.46, 10.283, 19.565], [2.14, 5.481, 24.912], [5.643, 4.105, 23.444], [3.989, 8.102, 19.773], [0.513, 8.352, 19.626], [0.325, 11.028, 18.694], [0.392, 6.772, 24.536], [3.614, 10.435, 15.89], [3.89, 5.513, 22.958], [0.393, 1.516, 24.526], [5.127, 1.313, 20.823], [7.258, 2.902, 20.144], [2.2, 9.561, 21.294], [0.391, 5.514, 22.957], [5.642, 5.481, 24.912], [7.392, 5.515, 22.957], [1.943, 1.548, 20.806], [0.392, 2.992, 23.148], [9.145, 10.726, 24.891], [2.141, 7.922, 24.956], [1.137, 9.536, 14.862], [3.892, 8.237, 23.141], [0.391, 8.236, 23.14], [9.142, 9.352, 23.423], [9.24, 4.15, 21.394], [0.327, 3.332, 19.084], [2.144, 4.105, 23.443], [9.143, 2.665, 24.965], [7.392, 8.236, 23.14], [7.394, 2.991, 23.149], [9.49, 1.34, 20.999], [5.247, 4.322, 21.238], [0.167, 6.907, 21.136], [5.645, 2.666, 24.965], [2.143, 10.728, 24.892], [1.598, 6.145, 17.344], [8.732, 6.587, 20.55], [3.887, 10.762, 22.938], [7.377, 3.55, 16.305], [5.407, 8.849, 17.139], [6.042, 1.367, 16.311], [3.446, 3.065, 18.868], [9.356, 6.199, 17.858], [9.262, 9.077, 21.329], [4.303, 6.501, 15.723], [7.71, 7.939, 18.422], [3.012, 4.264, 14.871], [3.71, 2.128, 16.611], [3.874, 3.424, 12.645], [2.156, 4.037, 21.35], [5.764, 6.612, 17.726], [1.836, 7.561, 15.424], [7.468, 10.166, 17.198], [9.615, 4.077, 16.748], [8.382, 1.79, 17.499], [10.046, 6.817, 15.66], [5.012, 4.205, 16.739], [3.936, 10.582, 18.55], [4.387, 1.115, 11.554], [7.801, 3.86, 12.386], [-0.31, 3.034, 13.142], [5.724, 7.015, 13.724], [3.632, 10.488, 13.404], [8.813, 5.124, 14.159], [1.658, 3.241, 16.885], [7.954, 9.59, 12.24], [0.261, 1.454, 15.655], [0.477, 4.165, 14.876]]}, "notes_on_the_results": {"known_limit": "Where our DFT code holds a lanthanide's 4f shell in the core, it uses pslibrary's PAW files with an added f projector. That projector was set by agreement with VASP, so a repeat in VASP isn't wholly independent. "}, "run_times": ["melt and quench of 2 cells with the learned potential PET-MAD, 64 runs (174 atoms): 4,081 to 6,000 s each on 4 vCPUs (AMD EPYC).", "r²SCAN relaxation in our DFT code, 128 runs (174 atoms): 169 to 997 s each on 16 vCPUs (AMD EPYC, Intel Xeon).", "HSE06 single point in our DFT code, 4 runs (174 atoms): 548 to 1,548 s each on 16 vCPUs (AMD EPYC, Intel Xeon)."]}